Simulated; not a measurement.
{"title": "PH₃(g) → PH₂* + H*, at two neighbouring atoms of a step's edge (bare Si and bare Si) on otherwise H-covered 4H-SiC(000-1) with bilayer steps", "sort": "dissociative adsorption", "process": "epitaxy on 4H-SiC from the vapour, or its doping, pretreatment or contamination", "equation": "PH₃(g) → PH₂* + H*", "surface": "H-covered 4H-SiC(000-1) with bilayer steps: the face that ends in C, with a strip of the top bilayer, four zigzag chains wide, that runs along ⟨11-20⟩ and repeats every eight. The slab is two atomic layers thinner between the strips. The site is at the edge that ends in atoms with one dangling bond each. At the other edge, a top atom of Si is bonded to the lower terrace, and one of C bears two H. The terraces are far narrower than an off-axis wafer's, and only one of the polytype's two sorts of bilayer is on top. Each dangling bond bears H, except at the reacting site. The site is two neighbouring atoms of a step's edge (Si and Si), which are bare. What it costs to uncover a site isn't counted. In the equation, * marks a group on the surface.", "molecules": ["phosphine"], "series": [{"series": "dissociative adsorption, as the face changes (reaction: PH₃(g) → PH₂* + H*; crystal: 4H-SiC; cover of the other sites: H)", "what_changes": "the face", "here": "(000-1) with bilayer steps, at two neighbouring atoms of a step's edge (bare Si and bare Si)"}, {"series": "dissociative adsorption, as the reaction changes (crystal: 4H-SiC; face: (000-1) with bilayer steps; cover of the other sites: H; at two neighbouring atoms of a step's edge (bare Si and bare Si))", "what_changes": "the reaction", "here": "PH₃(g) → PH₂* + H*"}, {"series": "dissociative adsorption, as the site changes (reaction: PH₃(g) → PH₂* + H*; crystal: 4H-SiC; face: (000-1) with bilayer steps; cover of the other sites: H)", "what_changes": "the site", "here": "at two neighbouring atoms of a step's edge (bare Si and bare Si)"}], "method": {"slab": "The slab has 6 atomic layers, and was built at the bulk's r²SCAN+rVV10 lattice constants. Its lowest two layers are held, as is the underside's ending of H. The top's reconstruction and cover were chosen, and weren't tested against others. For this record DFT relaxed all but the 96 held atoms of the slab's 230 (Si₈₀C₈₀H₇₀), in a periodic cell of 12.30 by 21.30 Å at 90° (2.62 nm²) that is 22.5 Å high.", "dft": "Plane-wave PAW DFT in our DFT code, with a cutoff of 510 eV (around which the plane waves fade out), the single k-point (0.25, 0.25), Gaussian smearing of 0.02 eV and a dipole correction. Each gas is one molecule in a box, at the same cutoff. Structures were converged on r²SCAN+rVV10's own forces, to 0.03 eV/Å unless a doubt says otherwise, by our optimiser, in which a learned potential only chooses the next point. Each energy is then a single point with a search for lower electronic states, magnetic ones included. The values in HSE06-D3(BJ), rev-vdW-DF2, RPBE and ωB97M-V are such single points on r²SCAN+rVV10's structures, and not those methods' own minima or saddles. RPBE has no dispersion term, so can put a state that dispersion binds, as it does a large adsorbed molecule, far too high.", "search": "Paths were searched with the potential PET-MAD (PET-MAD-S 1.6, learned from r²SCAN without spin), with D3(BJ) added. From 2 choices of reacting atoms it relaxed 100 poses with the bonds half made, tried to climb from 6 of them to saddles, and drove the bonds from 10 other starts, and found 11 paths, repeats included. 2 of the lowest paths were then tried in DFT. The record gives one that runs downhill from the gas if there is one, and otherwise the lowest, preferring those without side reactions. Each saddle has a negative curvature in DFT, and was followed down on both sides. A lower path, or another reaction altogether, may exist. Any barrier between the gas and the path's start wasn't searched for in DFT.", "zero_point_terms": "They are harmonic, from the vibrations of 14 atoms at and around the reacting bonds, with all the others held. Each is for r²SCAN+rVV10's own states, and needn't suit a method whose value is between others.", "warnings": "The optimiser's points go through the program's interface for dynamics, which can warn of a trajectory's energy whenever the search jumps to an unrelated structure. A real change of electronic state at a given structure shows against its single point, and is then listed as a doubt."}, "known_errors": ["This sort of step missed our check against measurements. Against 3 measured activation energies of hydrides' and HCl's sticking on Si(001) and Ge(001), with zero-point terms added and the lowest of our mechanisms for each, r²SCAN+rVV10 was off by 0.33 eV on average (98% of their mean size), and too low in each. On the same structures the error was 0.26 eV (77%) in HSE06-D3(BJ), 0.21 eV (62%) in rev-vdW-DF2, 0.19 eV (57%) in RPBE. An apparent activation energy of sticking is only a rough measure of the saddle's energy from the gas.", "In 94 random steps of this kind, a second search with two to four times the tries found a path more than 0.1 eV lower, or one with no barrier, in 6, where barriers averaged 1.0 eV. Six slower ones hadn't ended, and neither search can find a mechanism that wasn't among its routes.", "On our structures, mostly of non-metals, VASP's single points repeated 133 of r²SCAN+rVV10's barriers to 0.008 eV on average (1% of their mean size), and 159 reaction energies to 0.012 eV (1%). A finer k-mesh moved such values by under 0.01 eV on average (under 1%), and by 0.17 eV at most.", "Energies are electronic ones, extrapolated to no smearing, with no zero-point, thermal or entropy terms and no spin–orbit coupling. They hold for this slab and coverage, and the slab's size wasn't varied for this case."], "doubts": ["Some of these results are doubtful; see the notes after them."], "reacting_bonds": {"site_and_mechanism": "PH₂ goes to a surface Si atom and H to the other", "bonds_to_form": ["P231–Si18", "H232–Si19"], "bonds_to_break": ["P231–H232"]}, "outcome": "One saddle was found on the path.", "values": [{"quantity": "barrier", "definition": "The energy of the saddle less that of the path's start.", "eV": {"r²SCAN+rVV10": 0.22, "HSE06-D3(BJ)": 0.22, "rev-vdW-DF2": 0.22, "RPBE": 0.3, "ωB97M-V": 0.03}, "agreement": "The slab's 4 methods with dispersion span 0.19 eV, or 86% of r²SCAN+rVV10's value.", "zero_point_term_to_add_eV": {"r²SCAN+rVV10": -0.05}}, {"quantity": "saddle's energy from the gas", "definition": "The energy of the saddle less that of the reactants apart. It's negative where the saddle lies below the gas's level.", "eV": {"r²SCAN+rVV10": -0.38, "HSE06-D3(BJ)": -0.64, "rev-vdW-DF2": -0.54, "RPBE": 0.12, "ωB97M-V": -0.61}, "agreement": "The slab's 4 methods with dispersion agree on the sign, and span 0.26 eV, or 68% of r²SCAN+rVV10's value. RPBE, without dispersion, has the opposite sign to r²SCAN+rVV10.", "zero_point_term_to_add_eV": {"r²SCAN+rVV10": 0.05}}, {"quantity": "reverse barrier", "definition": "The energy of the saddle less that of the path's end.", "eV": {"r²SCAN+rVV10": 2.71, "HSE06-D3(BJ)": 2.76, "rev-vdW-DF2": 2.52, "RPBE": 2.53, "ωB97M-V": 2.94}, "agreement": "The slab's 4 methods with dispersion span 0.42 eV, or 15% of r²SCAN+rVV10's value.", "zero_point_term_to_add_eV": {"r²SCAN+rVV10": -0.06}}, {"quantity": "adsorption energy", "definition": "The energy of the path's start less that of the reactants apart. It's negative where the gas binds. In that state Si18–P231 formed already, though none of the step's bonds has parted. Only places near the reacting sites were searched.", "eV": {"r²SCAN+rVV10": -0.6, "HSE06-D3(BJ)": -0.86, "rev-vdW-DF2": -0.77, "RPBE": -0.18, "ωB97M-V": -0.64}, "agreement": "The slab's 4 methods with dispersion agree on the sign, and span 0.26 eV, or 43% of r²SCAN+rVV10's value. RPBE, without dispersion, has the same sign as r²SCAN+rVV10.", "zero_point_term_to_add_eV": {"r²SCAN+rVV10": 0.1}}, {"quantity": "reaction energy", "definition": "The energy of the path's end less that of the reactants apart. It's negative where the step releases energy. The product is the minimum in which this path ends, and may not be the lowest.", "eV": {"r²SCAN+rVV10": -3.09, "HSE06-D3(BJ)": -3.4, "rev-vdW-DF2": -3.07, "RPBE": -2.4, "ωB97M-V": -3.54}, "agreement": "The slab's 4 methods with dispersion agree on the sign, and span 0.47 eV, or 15% of r²SCAN+rVV10's value. RPBE, without dispersion, has the same sign as r²SCAN+rVV10.", "zero_point_term_to_add_eV": {"r²SCAN+rVV10": 0.1}}, {"quantity": "reaction energy to the lowest product found", "definition": "The same equation's energy, to the lowest product of a separate search over sites and conformers, which a learned potential proposed and DFT relaxed. No path to that product was calculated. This case's series take this value. Its route or site, before it relaxed: PH₂ goes to a surface Si atom and H to the other. In it Si18 is bonded to H232, C1, C2 and C46; Si19 is bonded to C2, C3, C47 and P231; P231 is bonded to H234, H233 and Si19; H232 is bonded to Si18.", "eV": {"r²SCAN+rVV10": -3.18, "HSE06-D3(BJ)": -3.49, "rev-vdW-DF2": -3.16, "RPBE": -2.48, "ωB97M-V": -3.65}, "agreement": "The slab's 4 methods with dispersion agree on the sign, and span 0.49 eV, or 15% of r²SCAN+rVV10's value. RPBE, without dispersion, has the same sign as r²SCAN+rVV10."}], "rate_constants": {"about": "log₁₀ of rates in s⁻¹ over one saddle at one site, by harmonic transition-state theory. Each takes its method's energies, and r²SCAN+rVV10's quantum vibrations of the atoms that the zero-point terms cover, with those under 50 cm⁻¹ raised to that. The spread is that of the methods with dispersion. It isn't the whole error, since tunnelling, other paths, anharmonic motion and the other atoms' entropy are left out. None is given where a barrier is too low for the theory, or from a molecule that the method binds by under 3kT. They haven't been checked against measurements, and aren't rates of growth or etching.", "tables": [{"of": "From the gas over the saddle. It's for a free site and an ideal gas at 1 Torr, and holds while adsorbed molecules mostly desorb again. None is given where they would mostly fill the site.", "rates": [{"celsius": 1100, "log10_per_second": {"r²SCAN+rVV10": 3.5, "HSE06-D3(BJ)": 4.5, "rev-vdW-DF2": 4.1, "RPBE": 1.6, "ωB97M-V": 4.3}, "spread_in_decades": 1.0}, {"celsius": 1350, "log10_per_second": {"r²SCAN+rVV10": 3.4, "HSE06-D3(BJ)": 4.2, "rev-vdW-DF2": 3.9, "RPBE": 1.9, "ωB97M-V": 4.1}, "spread_in_decades": 0.8}, {"celsius": 1600, "log10_per_second": {"r²SCAN+rVV10": 3.4, "HSE06-D3(BJ)": 4.1, "rev-vdW-DF2": 3.8, "RPBE": 2.0, "ωB97M-V": 4.0}, "spread_in_decades": 0.7}]}, {"of": "From the path's start over the saddle. The molecule can desorb instead, so this doesn't rank gases by how readily they react.", "rates": [{"celsius": 1100, "log10_per_second": {"r²SCAN+rVV10": 12.4, "HSE06-D3(BJ)": 12.4, "rev-vdW-DF2": 12.4, "RPBE": null, "ωB97M-V": null}}, {"celsius": 1350, "log10_per_second": {"r²SCAN+rVV10": 12.5, "HSE06-D3(BJ)": 12.5, "rev-vdW-DF2": 12.5, "RPBE": null, "ωB97M-V": null}}, {"celsius": 1600, "log10_per_second": {"r²SCAN+rVV10": 12.6, "HSE06-D3(BJ)": 12.6, "rev-vdW-DF2": 12.6, "RPBE": null, "ωB97M-V": null}}]}, {"of": "Backwards from the path's end over the saddle.", "rates": [{"celsius": 1100, "log10_per_second": {"r²SCAN+rVV10": 3.4, "HSE06-D3(BJ)": 3.3, "rev-vdW-DF2": 4.1, "RPBE": 4.1, "ωB97M-V": 2.6}, "spread_in_decades": 1.5}, {"celsius": 1350, "log10_per_second": {"r²SCAN+rVV10": 4.9, "HSE06-D3(BJ)": 4.8, "rev-vdW-DF2": 5.5, "RPBE": 5.5, "ωB97M-V": 4.3}, "spread_in_decades": 1.2}, {"celsius": 1600, "log10_per_second": {"r²SCAN+rVV10": 6.1, "HSE06-D3(BJ)": 6.0, "rev-vdW-DF2": 6.6, "RPBE": 6.6, "ωB97M-V": 5.5}, "spread_in_decades": 1.1}]}]}, "notes": ["In the potential, 6 of the 11 paths that were found reached the product with no saddle.", "RPBE's values are less sure, since the program warned of the surface before the step (changed order)."], "states": {"about": "All of these are r²SCAN+rVV10's, unless a key names another method. An atom's number is its place in the cell, and a bonded neighbour is any atom within about 1.3 times the sum of the covalent radii, which at a saddle can be a mere contact. Energies count from the surface before the step, with any arriving gas far away. An imaginary wavenumber is from DFT's curvature along a direction that the optimiser's model gave, so its size is a lower limit. Stiff vibrations are the harmonic ones above 1300 cm⁻¹, of the atoms around the reacting bonds alone. Atoms' moments are Hirshfeld's. A slab's gap and edges are those of the whole thin slab at its k-points, surface states and underside included, so they aren't the material's own. Those points omit Γ, so they can overstate even the slab's gap, and serve only to compare states. Where a molecule has no bound empty level, its LUMO is a state of its box. The dipole is the whole cell's, and is positive where its positive end is on top.", "in_order": [{"state": "the surface before the step", "is": "a minimum", "stiff_vibrations_per_cm": [3014, 3014, 3021], "bonded_neighbours_Å": {"Si18": "C1 1.87, C2 1.87, C46 1.88", "Si19": "C3 1.87, C2 1.87, C47 1.88"}, "bader_charges_e": {"Si18": 2.15, "Si19": 2.14}, "moments_muB": {"cell": 2.0, "Si19": 0.6, "Si18": 0.6, "C2": 0.11}, "gap_eV": {"r²SCAN+rVV10": 1.71, "HSE06-D3(BJ)": 2.13}, "band_edges_from_the_vacuum_eV": {"r²SCAN+rVV10": {"highest_filled": -3.64, "lowest_empty": -1.94}, "HSE06-D3(BJ)": {"highest_filled": -3.94, "lowest_empty": -1.81}}, "dipole_e_Å": 2.48}, {"state": "the arriving gas", "is": "a molecule of PH₃", "lengths_Å": {"P231–H232": 1.42}, "stiff_vibrations_per_cm": [2395, 2403, 2405], "bonded_neighbours_Å": {"P231": "H232 1.42, H233 1.42, H234 1.42", "H232": "P231 1.42"}, "bader_charges_e": {"P231": 1.52, "H232": -0.51}, "homo_lumo_gap_eV": {"r²SCAN+rVV10": 6.77, "HSE06-D3(BJ)": 6.92}}, {"state": "the path's start", "is": "a minimum", "energy_eV": -0.6, "lengths_Å": {"P231–Si18": 2.49, "H232–Si19": 3.12, "P231–H232": 1.41}, "stiff_vibrations_per_cm": [2051, 2192, 2428, 3001, 3004, 3012], "bonded_neighbours_Å": {"Si18": "C2 1.84, C1 1.87, C46 1.88, P231 2.49", "Si19": "C2 1.88, C3 1.91, C47 1.93, P231 2.74", "P231": "H232 1.41, H234 1.44, H233 1.45, Si18 2.49, Si19 2.74", "H232": "P231 1.41"}, "bader_charges_e": {"Si18": 2.43, "Si19": 2.02, "P231": 1.4, "H232": -0.52, "sum over the atoms from the gas": -0.2}, "gap_eV": {"r²SCAN+rVV10": 1.96, "HSE06-D3(BJ)": 2.41}, "dipole_e_Å": 2.51, "other_bonds_since_the_reactants": "Si19–P231 formed"}, {"state": "the saddle", "is": "a saddle", "energy_eV": -0.38, "lengths_Å": {"P231–Si18": 2.34, "H232–Si19": 2.72, "P231–H232": 1.42}, "angles_deg": {"H232–P231–Si18": 102, "P231–H232–Si19": 108}, "imaginary_wavenumber_per_cm": 411, "stiff_vibrations_per_cm": [2283, 2326, 2430, 2984, 2998, 3010], "bonded_neighbours_Å": {"Si18": "C2 1.83, C1 1.85, C46 1.85, P231 2.34", "Si19": "C3 1.93, C2 1.93, C47 1.96", "P231": "H234 1.41, H233 1.42, H232 1.42, Si18 2.34", "H232": "P231 1.42"}, "bader_charges_e": {"Si18": 2.79, "Si19": 1.66, "P231": 1.31, "H232": -0.43, "sum over the atoms from the gas": -0.12}, "gap_eV": {"r²SCAN+rVV10": 1.82, "HSE06-D3(BJ)": 2.28}, "dipole_e_Å": 2.68}, {"state": "the path's end", "is": "a minimum", "energy_eV": -3.09, "lengths_Å": {"P231–Si18": 2.3, "H232–Si19": 1.5, "P231–H232": 3.25}, "stiff_vibrations_per_cm": [2128, 2406, 2420, 3001, 3010, 3011], "bonded_neighbours_Å": {"Si18": "C2 1.87, C1 1.87, C46 1.90, P231 2.30", "Si19": "H232 1.50, C3 1.86, C2 1.87, C47 1.88", "P231": "H234 1.41, H233 1.42, Si18 2.30", "H232": "Si19 1.50"}, "bader_charges_e": {"Si18": 2.7, "Si19": 2.88, "P231": 0.44, "H232": -0.71, "sum over the atoms from the gas": -1.3}, "gap_eV": {"r²SCAN+rVV10": 3.28, "HSE06-D3(BJ)": 3.89}, "dipole_e_Å": 2.3}]}, "structures": {"about": "Positions in Å of the reacting groups and the atoms that hold them, with the vacuum along +z. The slab is periodic in its plane, so two bonded atoms may be printed a cell apart. The minima and saddles are r²SCAN+rVV10's.", "the path's start": "C1 1.55 9.71 13.14; C2 4.62 9.87 13.12; C3 7.67 9.71 13.14; Si18 3.14 8.94 12.53; Si19 6.08 8.82 12.57; C46 3.09 8.87 10.65; C47 6.14 8.87 10.65; P231 4.29 7.02 13.60; H232 4.43 7.56 14.90; H233 3.15 6.18 13.92; H234 5.14 5.86 13.73", "the saddle": "C1 1.53 9.74 13.13; C2 4.62 9.78 13.13; C3 7.68 9.72 13.13; Si18 3.09 9.00 12.49; Si19 6.13 8.70 12.59; C46 3.08 8.87 10.64; C47 6.15 8.87 10.64; P231 3.35 7.04 13.74; H232 4.64 7.21 14.32; H233 2.29 6.92 14.67; H234 3.43 5.69 13.34", "the path's end": "C1 1.52 9.74 13.13; C2 4.62 9.76 13.12; C3 7.69 9.74 13.12; Si18 3.07 8.87 12.57; Si19 6.15 8.88 12.51; C46 3.07 8.86 10.67; C47 6.15 8.87 10.63; P231 3.06 7.07 14.00; H232 6.14 7.48 13.04; H233 1.75 6.61 13.74; H234 3.67 6.01 13.29"}, "notes_on_the_results": {"doubts": ["One of the potential's lowest adsorbed complexes reacted as DFT relaxed it, by this step or another, so there may be a way with no barrier, or a deeper well before the saddle.", "The total spin changes between the reactants apart and the path's start. The crossing between the spin states wasn't calculated, and may lie higher or slow the step.", "The single point of the surface before the step has a force of 0.11 eV/Å, where the run that made its structure had 0.02.", "The program warned of the electronic state or energy of the surface before the step (changed order)."]}, "run_times": ["relaxations with the learned potential PET-MAD and D3(BJ) (230 atoms): 50 s on 8 vCPUs (Intel Xeon).", "r²SCAN+rVV10 relaxation in our DFT code, with the learned potential PET-MAD choosing the steps, 11 runs (230 to 234 atoms): 86 to 1,239 s each on 16 vCPUs (AMD EPYC, Intel Xeon).", "r²SCAN+rVV10 single point in our DFT code, with a search for lower electronic states, 14 runs (230 to 234 atoms): 207 to 542 s each on 16 vCPUs (AMD EPYC, AMD EPYC 9755).", "search for the step's paths with the learned potential PET-MAD and D3(BJ) (234 atoms): 4,394 s on 16 vCPUs (AMD EPYC).", "r²SCAN+rVV10 relaxation of a molecule in our DFT code, with the learned potential PET-MAD choosing the steps, 2 runs (4 atoms): 12 to 22 s each on 8 vCPUs (AMD EPYC).", "r²SCAN+rVV10 single point of a molecule in our DFT code, with a search for lower electronic states (4 atoms): 16 s on 8 vCPUs (AMD EPYC).", "r²SCAN+rVV10 search for saddles and their ends in our DFT code, with the learned potential PET-MAD choosing the steps (234 atoms): 18,663 s on 16 vCPUs (AMD EPYC).", "search for the lowest product with the learned potential PET-MAD and D3(BJ) (234 atoms): 301 s on 16 vCPUs (Intel Xeon).", "rev-vdW-DF2 single point in our DFT code, with a search for lower electronic states, 2 runs (230 to 234 atoms): 148 to 230 s each on 16 vCPUs (AMD EPYC, Intel Xeon 6975P-C).", "RPBE single point in our DFT code, with a search for lower electronic states, 2 runs (230 to 234 atoms): 151 to 160 s each on 16 vCPUs (AMD EPYC, AMD EPYC 9755).", "HSE06-D3(BJ) single point in our DFT code, with a search for lower electronic states (234 atoms): 52 s on one H100.", "ωB97M-V single point in our DFT code, with a search for lower electronic states (234 atoms): 86 s on one H100.", "rev-vdW-DF2 single point of a molecule in our DFT code, with a search for lower electronic states (4 atoms): 9 s on 8 vCPUs (AMD EPYC).", "RPBE single point of a molecule in our DFT code, with a search for lower electronic states (4 atoms): 6 s on 8 vCPUs (AMD EPYC).", "HSE06-D3(BJ) single point of a molecule in our DFT code, with a search for lower electronic states (4 atoms): 10 s on 8 vCPUs (AMD EPYC).", "ωB97M-V single point of a molecule in our DFT code, with a search for lower electronic states (4 atoms): 29 s on 8 vCPUs (AMD EPYC).", "HSE06-D3(BJ) single point in our DFT code, with a search for lower electronic states (230 atoms): 31 s on one H200.", "ωB97M-V single point in our DFT code, with a search for lower electronic states (230 atoms): 98 s on one H200.", "rev-vdW-DF2 single points on 3 structures in our DFT code, with a search for lower electronic states (234 atoms): 366 s on 16 vCPUs (AMD EPYC).", "RPBE single points on 3 structures in our DFT code, with a search for lower electronic states (234 atoms): 344 s on 16 vCPUs (AMD EPYC).", "HSE06-D3(BJ) single points on 3 structures in our DFT code, with a search for lower electronic states (234 atoms): 68 s on one H200.", "ωB97M-V single points on 3 structures in our DFT code, with a search for lower electronic states (234 atoms): 233 s on one H200.", "r²SCAN+rVV10 force constants by finite differences in our DFT code, 4 runs (230 to 234 atoms): 1,072 to 2,505 s each on 16 vCPUs (AMD EPYC).", "r²SCAN+rVV10 force constants by finite differences in our DFT code (4 atoms): 36 s on 8 vCPUs (AMD EPYC)."]}